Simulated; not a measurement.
{"material": "amorphous SiO₂/largely crystalline HfO₂ with an oxide layer of Zr", "family": "dipole layers between amorphous silica and largely crystalline hafnia", "design": {"dopant": "Zr", "codopant": null, "share": 50}, "added_cations_1e14_per_cm2": {"Zr": 7.26}, "method": "Learned potentials made this structure. NEP89 quenched the two films, and PET-MAD relaxed them, and then, with every mass set to 25 u, melted the middle of the stack at 5000 K, held it at 3200 K for 4.5 ps, cooled it to 1400 K in 9 ps and then to 100 K, and relaxed it. r²SCAN at 500 eV (PAW, Γ point, dipole correction) then relaxed it for up to 12 steps, towards 0.12 eV/Å. Atoms tagged 0 stayed where the potentials put them, and those tagged 2 moved as one body. The undoped stacks' and crystalline oxides' values were calculated beforehand in the DFT code, with the same PAW files. A threshold shift is the vacuum step of a blank, which is the same stack with a layer of HfO₂, less this stack's.", "check_against_measurements": "This method missed its check: for six elements, differences between mean shifts were 0.32 V off, where 0.25 was allowed and predicting no change gives 0.44. That supports a large change's direction, and not its size. The other quantities are unchecked. No measured shift was compared for Zr.", "limits": "There is no silicon channel, gate metal or fixed charge, and the layer was put at the interface by hand. The potentials have no explicit long-range electrostatics. PET-MAD's energies favour large dipoles more than r²SCAN's do, so it probably exaggerates differences between layers. The slab's free faces can set its gap. The melt's height is fixed by an assumed volume for each oxide, which the added thickness mostly repeats.", "note": "This is one small glass. Its step scatters from glass to glass by 0.6 to 1.2 V, depending on the layer, so only the mean of many is a prediction. A state's shares are as the DFT code divides it among the atoms, and another division would give other shares.", "zero_of_the_shifts": "The blank only adds HfO₂ to HfO₂, which should shift nothing, yet its vacuum step lies 0.26 ± 0.05 V from that of the stack with no layer, for an unknown cause. So the zero of these shifts is unsure by about that much, and those from the blank were mostly more negative than the measured ones. This layer's mean shift is negative from the blank and positive from the stack with no layer, so the calculation doesn't show which way it moves a threshold.", "threshold_shift_of_all_cells_V": {"mean": -0.075, "standard_error": 0.065, "cells": 125, "mean_from_the_stack_with_no_layer": 0.199}, "r2SCAN": {"vacuum_step_hafnia_less_silica_eV": -0.334, "slab_gap_eV": 3.802, "highest_filled_state_shares": {"O": 0.95, "Si": 0.0, "Hf": 0.04, "Zr": 0.01}, "lowest_empty_state_shares": {"O": 0.57, "Si": 0.32, "Hf": 0.01, "Zr": 0.09}, "threshold_shift_V": -0.956, "largest_force_left_eV_per_angstrom": 0.115, "dopants": {"Zr": {"effective_coordination_number": 5.3, "oxygen_bond_angstrom": 2.078, "share_of_its_oxygens_on_Si": 0.32, "share_of_its_oxygens_on_Hf": 0.55}}, "Si_O_Si_bridges": 42, "oxygens_on_one_Si": 11, "O_O_bonds": 0}, "structure_from_the_learned_potentials": {"cell_angstrom": [10.5, 10.5, 29.0], "elements": "O Si O Si O O O Si Si Si Si O O O O O O O Si O O O O O O O O Si Si O O O Si Si Si Si O O O O O Si O Si Si O O Si O O O Si Si Si O O Si O O O O O O O O O O Si Si O O Si O O O Hf Hf O O O O Hf Hf O O Hf O O O Hf Hf O Hf O O O O O O Hf Hf Hf O Hf Hf O O O O O O O O O Hf Hf Hf O O O O Hf Hf O O O Hf O O Hf O Hf Hf O Hf O O O O Hf O O O O O Zr O O O O Zr O Zr O Zr Zr O O O Zr O Zr O O Zr O O O", "tags": "000111001000100001110011001000101100001100001110000111111100111110111110122111221122221221111121112222111211111111122221222222111121212122122222111111111111111111111111", "positions_angstrom": [[5.39, 8.342, 5.73], [2.246, 3.444, 5.813], [2.34, 6.485, 7.797], [2.508, 8.904, 11.27], [0.3, 6.098, 12.389], [5.57, 7.316, 15.498], [1.194, 2.421, 5.096], [0.856, 8.887, 6.312], [8.947, 4.028, 9.318], [4.861, 2.137, 6.428], [2.404, 6.354, 6.168], [0.125, 1.775, 7.421], [9.594, 9.183, 10.257], [1.341, 10.381, 5.874], [5.27, 7.155, 8.045], [6.27, 3.005, 6.44], [5.158, 4.375, 8.288], [3.802, 3.674, 10.306], [1.803, 1.276, 11.109], [6.02, 7.783, 12.918], [3.773, 2.955, 5.521], [7.704, 4.504, 8.324], [9.244, 9.813, 12.877], [7.477, 9.168, 14.682], [3.962, 6.274, 5.8], [1.108, 8.76, 7.909], [2.58, 8.051, 9.898], [6.443, 4.4, 7.293], [5.823, 9.786, 6.343], [7.312, 9.922, 5.754], [7.45, 0.182, 10.15], [1.628, 7.661, 5.573], [6.028, 8.427, 14.428], [7.383, 1.744, 10.585], [0.986, 2.712, 8.401], [5.941, 8.342, 8.901], [6.418, 5.698, 6.301], [5.719, 9.681, 7.972], [2.788, 10.466, 10.961], [1.022, 8.786, 11.918], [4.353, 1.982, 7.979], [0.433, 1.247, 5.917], [5.031, 0.62, 5.87], [8.786, 10.09, 6.307], [10.243, 9.75, 11.631], [5.352, 8.442, 10.392], [4.861, 6.023, 11.222], [1.553, 7.498, 8.811], [9.752, 8.802, 6.044], [9.444, 0.815, 5.455], [1.853, 4.984, 5.478], [4.091, 4.625, 11.616], [10.319, 5.992, 10.933], [4.98, 7.558, 11.704], [0.275, 0.747, 11.356], [2.21, 2.001, 12.493], [5.257, 0.55, 15.272], [6.005, 2.383, 10.02], [0.121, 3.906, 9.048], [8.699, 10.322, 7.922], [7.555, 8.228, 9.054], [0.501, 4.966, 15.139], [8.644, 0.355, 19.951], [0.381, 6.712, 9.631], [1.728, 1.985, 9.648], [2.088, 3.343, 7.412], [2.719, 5.027, 12.343], [8.346, 9.626, 9.328], [4.787, 3.052, 9.172], [8.579, 2.56, 9.831], [6.341, 1.518, 14.447], [5.295, 6.881, 6.443], [3.403, 0.44, 19.787], [7.709, 0.499, 23.9], [7.381, 9.249, 22.087], [4.508, 2.274, 19.786], [6.935, 0.468, 18.439], [8.677, 7.588, 19.893], [10.15, 0.504, 23.849], [4.852, 9.256, 21.891], [5.87, 9.077, 18.454], [1.981, 4.073, 18.662], [1.018, 3.999, 22.376], [2.458, 3.998, 23.902], [4.899, 7.504, 23.849], [8.854, 5.749, 23.476], [8.674, 3.861, 19.997], [7.709, 3.999, 23.904], [2.131, 2.249, 22.088], [9.655, 2.097, 19.861], [4.544, 5.816, 19.76], [3.552, 8.16, 12.253], [7.255, 3.93, 18.546], [5.916, 0.554, 20.209], [2.459, 0.498, 23.902], [8.774, 0.54, 15.906], [5.89, 2.365, 18.361], [0.74, 0.471, 20.106], [7.381, 2.251, 22.088], [3.603, 5.749, 23.477], [3.604, 9.248, 23.476], [6.268, 4.001, 22.377], [0.482, 5.496, 18.042], [9.917, 5.823, 19.83], [9.938, 9.226, 19.668], [2.131, 9.249, 22.087], [8.357, 2.075, 18.118], [6.011, 7.338, 20.277], [0.06, 7.673, 15.861], [0.765, 4.16, 20.282], [3.325, 5.419, 17.917], [6.013, 4.092, 20.196], [3.0, 9.665, 17.479], [3.04, 2.393, 18.264], [1.919, 0.662, 18.323], [1.018, 0.499, 22.376], [8.855, 2.25, 23.477], [10.15, 4.005, 23.846], [10.104, 2.256, 21.892], [8.445, 5.653, 18.351], [7.709, 7.499, 23.901], [1.019, 7.5, 22.374], [8.854, 9.249, 23.476], [2.458, 7.498, 23.9], [10.103, 9.258, 21.89], [10.102, 5.758, 21.89], [4.448, 9.176, 19.819], [0.408, 9.587, 17.749], [8.322, 9.291, 18.019], [1.846, 8.672, 16.21], [2.131, 5.748, 22.087], [9.684, 5.743, 16.515], [6.268, 7.499, 22.376], [5.858, 5.808, 18.109], [6.268, 0.499, 22.375], [5.827, 4.316, 15.846], [7.381, 5.748, 22.09], [10.15, 7.504, 23.846], [0.614, 7.516, 20.218], [3.604, 2.248, 23.478], [4.853, 2.255, 21.893], [4.899, 4.003, 23.848], [4.9, 0.501, 23.848], [4.852, 5.758, 21.892], [10.134, 1.836, 14.274], [8.983, 8.954, 16.146], [5.094, 3.841, 12.622], [1.322, 1.542, 16.304], [7.685, 1.783, 12.161], [2.757, 7.048, 15.419], [4.983, 3.243, 14.467], [3.428, 4.075, 20.113], [8.336, 0.831, 13.809], [9.017, 5.157, 10.528], [9.811, 2.195, 16.462], [1.693, 1.258, 14.381], [8.832, 3.928, 16.364], [8.132, 7.181, 16.5], [4.953, 9.665, 14.489], [7.2, 7.468, 18.52], [3.893, 1.504, 15.032], [4.524, 5.799, 16.293], [3.473, 7.501, 19.746], [1.649, 9.84, 14.642], [1.887, 5.727, 14.051], [5.877, 0.383, 16.713], [0.42, 2.45, 18.315], [3.416, 4.555, 14.93]]}, "structure_after_r2SCAN": {"cell_angstrom": [10.5, 10.5, 29.0], "elements": "O Si O Si O O O Si Si Si Si O O O O O O O Si O O O O O O O O Si Si O O O Si Si Si Si O O O O O Si O Si Si O O Si O O O Si Si Si O O Si O O O O O O O O O O Si Si O O Si O O O Hf Hf O O O O Hf Hf O O Hf O O O Hf Hf O Hf O O O O O O Hf Hf Hf O Hf Hf O O O O O O O O O Hf Hf Hf O O O O Hf Hf O O O Hf O O Hf O Hf Hf O Hf O O O O Hf O O O O O Zr O O O O Zr O Zr O Zr Zr O O O Zr O Zr O O Zr O O O", "tags": "000111001000100001110011001000101100001100001110000111111100111110111110122111221122221221111121112222111211111111122221222222111121212122122222111111111111111111111111", "positions_angstrom": [[5.39, 8.342, 5.73], [2.246, 3.444, 5.813], [2.34, 6.485, 7.797], [2.434, 8.91, 11.268], [-0.024, 6.26, 12.401], [5.22, 7.288, 15.444], [1.194, 2.421, 5.096], [0.856, 8.887, 6.312], [8.944, 4.004, 9.294], [4.861, 2.137, 6.428], [2.404, 6.354, 6.168], [0.125, 1.775, 7.421], [9.624, 9.339, 10.216], [1.341, 10.381, 5.874], [5.27, 7.155, 8.045], [6.27, 3.005, 6.44], [5.158, 4.375, 8.288], [3.619, 3.64, 10.172], [1.787, 1.304, 11.157], [5.835, 7.544, 12.873], [3.773, 2.955, 5.521], [7.704, 4.504, 8.324], [9.046, 9.727, 12.806], [7.102, 9.172, 14.482], [3.962, 6.274, 5.8], [1.108, 8.76, 7.909], [2.564, 8.11, 9.867], [6.443, 4.4, 7.293], [5.823, 9.786, 6.343], [7.312, 9.922, 5.754], [7.368, 0.205, 10.112], [1.628, 7.661, 5.573], [5.7, 8.33, 14.311], [7.314, 1.777, 10.521], [0.986, 2.712, 8.401], [5.941, 8.342, 8.901], [6.418, 5.698, 6.301], [5.719, 9.681, 7.972], [2.749, 10.478, 11.032], [0.945, 8.736, 11.878], [4.353, 1.982, 7.979], [0.433, 1.247, 5.917], [5.031, 0.62, 5.87], [8.786, 10.09, 6.307], [10.178, 9.733, 11.689], [5.332, 8.422, 10.382], [4.614, 6.0, 11.007], [1.553, 7.498, 8.811], [9.752, 8.802, 6.044], [9.444, 0.815, 5.455], [1.853, 4.984, 5.478], [3.784, 4.657, 11.462], [10.223, 6.031, 10.905], [4.839, 7.472, 11.609], [0.324, 0.728, 11.672], [2.192, 2.154, 12.456], [4.808, 0.443, 14.963], [5.943, 2.437, 10.002], [0.121, 3.906, 9.048], [8.699, 10.322, 7.922], [7.557, 8.248, 9.077], [0.171, 4.889, 14.964], [7.976, 0.406, 19.642], [0.37, 6.716, 9.627], [1.598, 1.893, 9.658], [2.088, 3.343, 7.412], [2.355, 5.111, 12.04], [8.322, 9.667, 9.332], [4.728, 3.07, 9.15], [8.558, 2.529, 9.772], [5.869, 1.391, 14.092], [5.295, 6.881, 6.443], [2.719, 0.464, 19.569], [6.977, 0.486, 23.575], [6.649, 9.236, 21.761], [3.857, 2.267, 19.488], [6.347, 0.475, 18.177], [7.978, 7.539, 19.565], [9.418, 0.49, 23.524], [4.12, 9.242, 21.565], [5.281, 9.083, 18.158], [1.354, 4.052, 18.379], [0.286, 3.986, 22.05], [1.726, 3.984, 23.577], [4.167, 7.49, 23.523], [8.122, 5.736, 23.15], [7.948, 3.878, 19.711], [6.977, 3.986, 23.579], [1.399, 2.236, 21.762], [8.996, 2.159, 19.528], [3.87, 5.821, 19.467], [3.456, 8.108, 12.204], [6.543, 3.93, 18.23], [5.228, 0.534, 19.894], [1.727, 0.485, 23.576], [8.325, 0.537, 15.685], [5.256, 2.312, 18.066], [0.048, 0.447, 19.774], [6.649, 2.237, 21.763], [2.871, 5.735, 23.151], [2.872, 9.234, 23.15], [5.536, 3.987, 22.052], [-0.116, 5.488, 17.774], [9.216, 5.785, 19.5], [9.253, 9.208, 19.39], [1.399, 9.236, 21.762], [7.747, 2.153, 17.769], [5.327, 7.324, 19.936], [-0.318, 7.606, 15.572], [0.035, 4.094, 19.955], [2.749, 5.35, 17.593], [5.293, 4.062, 19.867], [2.466, 9.564, 17.417], [2.417, 2.374, 17.985], [1.307, 0.642, 18.085], [0.285, 0.486, 22.051], [8.123, 2.236, 23.152], [9.418, 3.991, 23.52], [9.372, 2.243, 21.566], [7.826, 5.58, 17.958], [6.977, 7.486, 23.576], [0.286, 7.486, 22.048], [8.122, 9.236, 23.151], [1.726, 7.484, 23.574], [9.37, 9.245, 21.565], [9.37, 5.744, 21.565], [3.76, 9.173, 19.435], [-0.168, 9.547, 17.405], [7.758, 9.289, 17.756], [1.414, 8.596, 16.011], [1.399, 5.734, 21.762], [9.186, 5.719, 16.188], [5.536, 7.486, 22.05], [5.255, 5.782, 17.841], [5.536, 0.485, 22.05], [5.34, 4.168, 15.727], [6.649, 5.735, 21.764], [9.418, 7.491, 23.521], [-0.095, 7.513, 19.887], [2.872, 2.235, 23.152], [4.121, 2.241, 21.568], [4.167, 3.99, 23.523], [4.167, 0.487, 23.522], [4.12, 5.744, 21.567], [9.696, 1.805, 14.053], [8.646, 8.967, 15.971], [4.771, 3.928, 12.514], [0.846, 1.518, 16.051], [7.546, 1.875, 12.085], [2.4, 7.018, 15.201], [4.529, 3.142, 14.272], [2.723, 4.079, 19.84], [7.912, 0.698, 13.649], [8.979, 5.137, 10.483], [9.31, 2.247, 16.152], [1.212, 1.235, 14.153], [8.365, 3.94, 15.857], [7.746, 7.22, 16.216], [4.566, 9.518, 14.235], [6.566, 7.467, 18.157], [3.449, 1.385, 14.81], [4.041, 5.73, 16.061], [2.789, 7.48, 19.419], [1.267, 9.809, 14.494], [1.502, 5.708, 13.872], [5.449, 0.337, 16.391], [-0.172, 2.449, 18.008], [3.004, 4.499, 14.662]]}, "run_times": ["melt and quench of 2 cells with the learned potential PET-MAD, 64 runs (168 atoms): 2,068 to 5,684 s each on 4 vCPUs (AMD EPYC, Intel Xeon).", "r²SCAN relaxation, 127 runs (168 atoms): 86 to 1,013 s each on 16 vCPUs (AMD EPYC, Intel Xeon).", "HSE06 single point, 4 runs (168 atoms): 453 to 601 s each on 16 vCPUs (AMD EPYC)."]}